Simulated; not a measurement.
{"material": "amorphous SiO₂/largely crystalline HfO₂ with an oxide layer of 75% Sn and 25% Nd", "family": "dipole layers between amorphous silica and largely crystalline hafnia", "design": {"dopant": "Sn", "codopant": "Nd", "share": 25}, "added_cations_1e14_per_cm2": {"Nd": 1.81, "Sn": 5.44}, "method": "Learned potentials made this structure. NEP89 quenched the two films, and PET-MAD relaxed them, and then, with every mass set to 25 u, melted the middle of the stack at 5000 K, held it at 3200 K for 4.5 ps, cooled it to 1400 K in 9 ps and then to 100 K, and relaxed it. r²SCAN in our DFT code at 500 eV (PAW, Γ point, dipole correction) then relaxed it for up to 12 steps, towards 0.12 eV/Å. Atoms tagged 0 stayed where the potentials put them, and those tagged 2 moved as one body. The undoped stacks' and crystalline oxides' values were calculated beforehand in our DFT code, with the same PAW files. A threshold shift is the vacuum step of a blank, which is the same stack with a layer of HfO₂, less this stack's. The learned potential is poor for open 4f shells, so it melted La in place of Nd, and only the DFT relaxation tells the two apart. There Nd is trivalent, with its 4f electrons held in the core, so their levels are left out of the gap.", "check_against_measurements": "This method missed its check: for six elements, differences between mean shifts were 0.32 V off, where 0.25 was allowed and predicting no change gives 0.44. That supports a large change's direction, and not its size. The other quantities are unchecked. No measured shift was compared for Nd. No measured shift was compared for Sn.", "limits": "There is no silicon channel, gate metal or fixed charge, and the layer was put at the interface by hand. The potentials have no explicit long-range electrostatics. PET-MAD's energies favour large dipoles more than r²SCAN's do, so it probably exaggerates differences between layers. The slab's free faces can set its gap. The melt's height is fixed by an assumed volume for each oxide, which the added thickness mostly repeats.", "note": "This is one small glass. Its step scatters from glass to glass by 0.6 to 1.2 V, depending on the layer, so only the mean of many is a prediction. A state's shares are as our DFT code divides it among the atoms, and another division would give other shares.", "caution": "Some of these results are doubtful; see the notes after them.", "zero_of_the_shifts": "The blank only adds HfO₂ to HfO₂, which should shift nothing, yet its vacuum step lies 0.26 ± 0.05 V from that of the stack with no layer, for an unknown cause. So the zero of these shifts is unsure by about that much, and those from the blank were mostly more negative than the measured ones. This layer's mean shift is negative from the blank and positive from the stack with no layer, so the calculation doesn't show which way it moves a threshold.", "threshold_shift_of_all_cells_V": {"mean": -0.174, "standard_error": 0.07, "cells": 122, "mean_from_the_stack_with_no_layer": 0.072}, "r2SCAN": {"vacuum_step_hafnia_less_silica_eV": -1.281, "slab_gap_eV": 2.85, "highest_filled_state_shares": {"O": 0.95, "Si": 0.0, "Hf": 0.04, "Sn": 0.0, "Nd": 0.0}, "lowest_empty_state_shares": {"O": 0.6, "Si": 0.03, "Hf": 0.05, "Sn": 0.31, "Nd": 0.01}, "threshold_shift_V": -0.307, "largest_force_left_eV_per_angstrom": 0.988, "dopants": {"Nd": {"effective_coordination_number": 5.68, "oxygen_bond_angstrom": 2.411, "share_of_its_oxygens_on_Si": 0.08, "share_of_its_oxygens_on_Hf": 0.92}, "Sn": {"effective_coordination_number": 4.71, "oxygen_bond_angstrom": 2.017, "share_of_its_oxygens_on_Si": 0.38, "share_of_its_oxygens_on_Hf": 0.54}}, "Si_O_Si_bridges": 42, "oxygens_on_one_Si": 12, "O_O_bonds": 0}, "structure_from_the_learned_potentials": {"cell_angstrom": [10.5, 10.5, 29.0], "elements": "O Si O O Si O O O O O O O Si Si O O Si Si O O Si O O O O O O Si Si O Si Si O Si Si Si O Si O O O Si Si O O O O O Si Si O O Si Si O O O O O O Si O O O O Si O O O O Si O O O O Hf O O Hf O O O O O O O Hf O O O O O O Hf O O O O Hf O O O Hf Hf O O Hf Hf O O O O O O O O Hf O Hf O Hf Hf O Hf O Hf O Hf O Hf Hf O Hf O O Hf O Hf Hf O O Hf O Hf O O O Sn Sn O O O Sn O Sn O Nd Sn Sn O Nd O O O O O O", "tags": "11101010001001110000010010011111101100010101111100010010000101001011001012222211221111222121212211221211112221111112122212222121211121212221121111111111111111111111111", "positions_angstrom": [[2.412, 5.436, 9.988], [0.823, 3.536, 15.08], [10.359, 1.878, 10.718], [10.174, 3.996, 5.066], [4.697, 0.339, 10.862], [6.128, 1.006, 5.544], [4.51, 9.471, 10.023], [4.032, 7.667, 8.168], [0.287, 7.834, 7.382], [8.171, 8.088, 7.732], [3.188, 8.628, 12.499], [9.475, 1.37, 5.458], [5.433, 10.312, 6.439], [3.181, 4.122, 9.385], [9.874, 8.632, 9.704], [8.774, 10.428, 11.312], [9.619, 8.668, 8.132], [2.504, 10.096, 6.7], [2.319, 4.42, 5.445], [2.261, 8.677, 5.898], [0.765, 8.012, 5.838], [7.142, 6.916, 9.966], [1.303, 0.606, 6.327], [10.314, 9.224, 5.227], [8.122, 5.719, 12.334], [5.412, 8.695, 6.121], [7.575, 3.194, 5.368], [2.011, 5.409, 11.577], [1.878, 8.221, 11.704], [3.36, 5.328, 12.462], [7.41, 7.038, 11.615], [8.786, 1.461, 10.744], [10.185, 4.197, 9.663], [4.936, 7.294, 6.864], [4.49, 4.178, 12.18], [0.712, 3.211, 10.411], [6.409, 2.52, 7.671], [6.594, 1.3, 8.732], [6.242, 6.45, 7.311], [2.059, 2.921, 9.541], [8.523, 5.543, 8.29], [9.653, 9.072, 11.234], [10.264, 0.127, 6.111], [8.106, 1.376, 9.277], [1.168, 4.01, 11.769], [6.725, 2.122, 14.442], [4.386, 3.907, 10.528], [5.835, 4.638, 12.938], [9.132, 2.937, 5.775], [0.816, 5.0, 5.699], [6.099, 10.469, 7.921], [3.957, 7.727, 14.98], [6.217, 2.586, 6.045], [9.75, 4.507, 8.164], [1.913, 4.668, 15.452], [9.269, 3.171, 7.379], [0.504, 5.069, 7.297], [4.152, 6.164, 5.987], [0.719, 6.55, 5.134], [2.257, 8.106, 10.14], [3.755, 4.588, 6.218], [1.24, 6.736, 12.06], [2.544, 9.824, 8.292], [3.454, 4.271, 7.781], [0.608, 9.226, 11.93], [7.463, 6.754, 8.303], [3.226, 0.871, 11.344], [5.536, 1.395, 9.964], [3.888, 0.28, 6.298], [4.923, 3.544, 5.719], [3.353, 8.742, 9.168], [9.679, 10.195, 7.574], [1.458, 7.317, 19.874], [2.748, 2.397, 21.914], [0.023, 2.388, 22.108], [4.152, 7.638, 22.404], [2.781, 0.64, 23.865], [8.032, 0.64, 23.865], [5.087, 4.003, 18.031], [6.435, 10.015, 14.575], [0.016, 5.885, 22.113], [8.026, 4.139, 23.879], [4.106, 4.129, 20.243], [8.22, 8.704, 17.248], [0.18, 2.645, 16.362], [1.378, 2.2, 14.224], [9.399, 4.135, 22.404], [2.776, 4.137, 23.874], [0.342, 0.634, 23.923], [6.766, 5.305, 18.361], [2.74, 5.883, 21.916], [7.41, 5.582, 15.368], [7.99, 5.883, 21.918], [5.116, 8.742, 18.965], [7.999, 2.399, 21.918], [0.023, 9.383, 22.105], [6.972, 7.686, 19.356], [4.188, 7.504, 20.279], [1.49, 2.388, 23.496], [8.029, 7.636, 23.869], [9.152, 0.552, 13.906], [5.588, 7.643, 23.934], [3.158, 6.139, 16.106], [10.271, 8.017, 16.89], [1.398, 0.99, 19.708], [8.351, 1.018, 16.976], [4.152, 4.139, 22.403], [6.741, 2.391, 23.501], [5.269, 9.388, 22.112], [3.104, 9.384, 18.703], [8.817, 0.71, 20.208], [3.66, 2.601, 17.974], [9.246, 7.624, 20.366], [6.44, 2.796, 19.125], [5.613, 10.483, 12.177], [0.338, 7.636, 23.928], [6.465, 0.883, 16.244], [5.592, 0.639, 23.926], [9.404, 7.634, 22.401], [5.585, 4.139, 23.932], [8.431, 9.229, 19.38], [4.158, 0.641, 22.4], [2.777, 7.636, 23.871], [6.736, 5.888, 23.504], [5.274, 2.392, 22.111], [6.577, 1.438, 20.351], [5.266, 5.891, 22.117], [1.573, 9.281, 19.89], [2.747, 9.387, 21.915], [2.606, 5.721, 19.811], [8.253, 5.948, 19.713], [6.582, 10.185, 19.379], [1.489, 9.384, 23.496], [9.16, 6.419, 17.894], [7.999, 9.386, 21.916], [2.942, 2.333, 19.746], [0.335, 4.135, 23.93], [9.409, 0.636, 22.398], [6.739, 9.388, 23.498], [4.464, 0.943, 20.354], [6.131, 7.616, 12.447], [1.485, 5.883, 23.5], [9.176, 4.23, 20.24], [4.888, 8.794, 13.543], [0.511, 9.878, 16.086], [8.66, 8.055, 11.945], [5.094, 10.376, 17.166], [8.982, 5.848, 14.095], [9.846, 0.897, 15.671], [10.05, 4.214, 14.315], [3.498, 5.565, 18.022], [4.128, 2.901, 13.118], [7.152, 6.909, 17.143], [1.533, 3.93, 19.604], [7.313, 0.745, 13.142], [7.823, 2.169, 11.805], [2.98, 9.637, 16.382], [6.103, 4.003, 14.839], [2.889, 1.423, 13.21], [5.284, 7.647, 17.295], [10.128, 2.492, 19.071], [10.426, 9.272, 18.676], [6.008, 2.86, 16.575], [4.815, 4.96, 16.002], [1.732, 7.472, 16.751], [9.721, 7.312, 15.106], [3.656, 0.051, 14.336]]}, "structure_after_r2SCAN": {"cell_angstrom": [10.5, 10.5, 29.0], "elements": "O Si O O Si O O O O O O O Si Si O O Si Si O O Si O O O O O O Si Si O Si Si O Si Si Si O Si O O O Si Si O O O O O Si Si O O Si Si O O O O O O Si O O O O Si O O O O Si O O O O Hf O O Hf O O O O O O O Hf O O O O O O Hf O O O O Hf O O O Hf Hf O O Hf Hf O O O O O O O O Hf O Hf O Hf Hf O Hf O Hf O Hf O Hf Hf O Hf O O Hf O Hf Hf O O Hf O Hf O O O Sn Sn O O O Sn O Sn O Nd Sn Sn O Nd O O O O O O", "tags": "11101010001001110000010010011111101100010101111100010010000101001011001012222211221111222121212211221211112221111112122212222121211121212221121111111111111111111111111", "positions_angstrom": [[2.476, 5.352, 10.027], [0.628, 2.968, 14.821], [10.33, 1.813, 10.7], [10.174, 3.996, 5.066], [4.712, 0.244, 10.825], [6.128, 1.006, 5.544], [4.52, 9.385, 9.992], [4.032, 7.667, 8.168], [0.287, 7.834, 7.382], [8.171, 8.088, 7.732], [3.166, 8.603, 12.36], [9.475, 1.37, 5.458], [5.433, 10.312, 6.439], [3.145, 4.03, 9.345], [9.883, 8.495, 9.69], [8.74, 10.293, 11.13], [9.619, 8.668, 8.132], [2.504, 10.096, 6.7], [2.319, 4.42, 5.445], [2.261, 8.677, 5.898], [0.765, 8.012, 5.838], [7.064, 6.903, 9.908], [1.303, 0.606, 6.327], [10.314, 9.224, 5.227], [8.088, 5.513, 12.033], [5.412, 8.695, 6.121], [7.575, 3.194, 5.368], [2.074, 5.252, 11.606], [1.854, 8.101, 11.634], [3.407, 4.999, 12.492], [7.373, 6.907, 11.534], [8.774, 1.362, 10.72], [10.177, 4.174, 9.659], [4.936, 7.294, 6.864], [4.517, 3.872, 12.052], [0.672, 3.143, 10.388], [6.409, 2.52, 7.671], [6.594, 1.3, 8.732], [6.242, 6.45, 7.311], [1.993, 2.866, 9.472], [8.523, 5.543, 8.29], [9.604, 8.938, 11.214], [10.264, 0.127, 6.111], [8.103, 1.416, 9.251], [1.148, 3.914, 11.748], [7.357, 1.873, 14.598], [4.358, 3.69, 10.425], [5.936, 4.238, 12.703], [9.132, 2.937, 5.775], [0.816, 5.0, 5.699], [6.099, 10.469, 7.921], [3.764, 7.346, 14.72], [6.217, 2.586, 6.045], [9.75, 4.507, 8.164], [1.699, 4.114, 15.184], [9.269, 3.171, 7.379], [0.504, 5.069, 7.297], [4.152, 6.164, 5.987], [0.719, 6.55, 5.134], [2.203, 8.028, 10.064], [3.755, 4.588, 6.218], [1.371, 6.603, 12.097], [2.544, 9.824, 8.292], [3.454, 4.271, 7.781], [0.563, 9.054, 11.913], [7.463, 6.754, 8.303], [3.228, 0.776, 11.26], [5.56, 1.328, 9.98], [3.888, 0.28, 6.298], [4.923, 3.544, 5.719], [3.324, 8.71, 9.154], [9.679, 10.195, 7.574], [1.08, 6.331, 19.379], [2.373, 1.39, 21.456], [-0.353, 1.381, 21.651], [3.777, 6.631, 21.947], [2.405, -0.368, 23.408], [7.657, -0.367, 23.408], [4.596, 3.09, 17.511], [6.33, 9.741, 14.522], [-0.359, 4.878, 21.656], [7.651, 3.132, 23.422], [3.792, 3.115, 19.756], [7.866, 7.859, 16.918], [0.004, 1.988, 16.064], [1.249, 1.756, 13.869], [9.024, 3.128, 21.947], [2.401, 3.13, 23.417], [-0.034, -0.374, 23.466], [6.41, 4.274, 17.92], [2.364, 4.875, 21.459], [7.18, 4.937, 15.1], [7.614, 4.876, 21.461], [4.729, 7.835, 18.6], [7.624, 1.392, 21.461], [-0.353, 8.376, 21.648], [6.608, 6.694, 18.896], [3.795, 6.546, 19.855], [1.114, 1.38, 23.039], [7.654, 6.629, 23.412], [9.09, -0.179, 13.668], [5.212, 6.636, 23.476], [3.021, 5.57, 15.786], [9.999, 7.215, 16.566], [1.021, 0.004, 19.28], [8.23, 0.364, 16.905], [3.777, 3.132, 21.946], [6.366, 1.384, 23.044], [4.893, 8.38, 21.655], [2.757, 8.481, 18.321], [8.459, -0.252, 19.794], [3.174, 1.669, 17.505], [8.882, 6.601, 19.938], [6.043, 1.464, 18.22], [5.583, 10.37, 12.171], [-0.038, 6.629, 23.471], [6.196, 0.254, 16.311], [5.217, -0.368, 23.469], [9.029, 6.627, 21.944], [5.21, 3.132, 23.475], [8.086, 8.252, 19.042], [3.783, -0.366, 21.943], [2.402, 6.629, 23.414], [6.361, 4.881, 23.047], [4.898, 1.385, 21.654], [6.181, 0.498, 19.86], [4.89, 4.884, 21.66], [1.242, 8.3, 19.513], [2.371, 8.379, 21.458], [2.195, 4.72, 19.379], [7.928, 4.931, 19.237], [6.227, 9.168, 19.154], [1.113, 8.376, 23.039], [8.846, 5.542, 17.475], [7.623, 8.379, 21.459], [2.54, 1.351, 19.299], [-0.041, 3.128, 23.473], [9.034, -0.372, 21.941], [6.364, 8.381, 23.041], [4.091, -0.024, 19.891], [6.082, 7.388, 12.408], [1.11, 4.876, 23.043], [8.767, 3.192, 19.773], [4.811, 8.521, 13.494], [0.243, 9.212, 15.911], [8.579, 7.947, 11.906], [4.875, 9.469, 16.948], [8.745, 5.195, 13.836], [9.614, 0.255, 15.464], [9.83, 3.605, 14.063], [3.11, 4.635, 17.607], [4.256, 2.552, 13.059], [6.782, 6.045, 16.829], [1.165, 2.949, 19.205], [7.31, 0.494, 13.116], [7.816, 1.985, 11.843], [2.63, 9.002, 16.087], [5.921, 3.33, 14.512], [2.928, 1.076, 13.166], [4.846, 6.676, 16.96], [9.736, 1.448, 18.665], [10.059, 8.338, 18.372], [5.114, 1.935, 15.85], [4.626, 4.327, 15.64], [1.503, 6.815, 16.371], [9.532, 6.697, 14.726], [3.618, -0.285, 14.337]]}, "notes_on_the_results": {"known_limit": "Where our DFT code holds a lanthanide's 4f shell in the core, it uses pslibrary's PAW files with an added f projector. That projector was set by agreement with VASP, so a repeat in VASP isn't wholly independent. "}, "run_times": ["melt and quench of 2 cells with the learned potential PET-MAD, 64 runs (167 atoms): 2,183 to 5,127 s each on 4 vCPUs (AMD EPYC, Intel Xeon).", "r²SCAN relaxation in our DFT code, 128 runs (167 atoms): 126 to 1,354 s each on 16 vCPUs (AMD EPYC, Intel Xeon).", "HSE06 single point in our DFT code, 3 runs (167 atoms): 932 to 1,155 s each on 16 vCPUs (Intel Xeon)."]}